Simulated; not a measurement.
{"property": "capture of carriers at a defect's level", "host": "Hf₀.₅Zr₀.₅O₂ in hafnia's polar orthorhombic form, with Hf and Zr in alternate (001) planes", "formula": "HfZrO4", "space_group": "Pc", "defect": "La on a site of Hf next to Sr on a site of Hf", "symbol": "La_Hf–Sr_Hf", "level": "(-1/-2)", "method": "Every value is calculated by DFT, and not measured, in our plane-wave PAW DFT code. Each is under its method's name: the screened hybrid HSE06; DD-r²SCAN, which is r²SCAN with a share of 1/ε∞ = 0.205 of unscreened exact exchange; the middle-range hybrid HISS; or plain r²SCAN, whose gap is too narrow. The cell has 144 sites, on r²SCAN's lattice, with one mean-value k-point and smooth cutoffs centred on 510 eV (HSE06 and HISS) and 540 eV (DD-r²SCAN and r²SCAN). Each charge's start came from a search of many sites, shapes and spins in r²SCAN and HSE06, on an earlier build. HSE06 relaxed those starts. To find two states that a downhill path joins, one charge's structure is then given the other charge and relaxed. Each method relaxed both states at those spins, and followed each along the line through the minima, with closed shells kept unpolarised. Lower electronic states were searched for at both minima's structures, and not at the other points. The points take a looser SCF tolerance than the default, which moved a test's energy by under 0.2 meV. Where the carrier leaves its orbital on the defect, the difference of the two curves is extended as a straight line. Levels have Kumagai and Oba's correction (Phys. Rev. B 89, 195205), and count from that method's own band edges. The ions beyond the cell are added, as a second vibration that a point charge displaces, to the relaxation energies, Huang–Rhys factors, light, barriers and cross-sections. Cross-sections follow Alkauskas, Yan and Van de Walle (Phys. Rev. B 90, 075202), on each method's anharmonic curves. All take HSE06's electron–phonon coupling with the bands within 26 meV of the edge, uncorrected for the cell's charge, and a point charge's Sommerfeld factor at HSE06's harmonic mean mass. That analysis is by our own code. There is no spin–orbit coupling, dispersion term, vibrational entropy or narrowing of the gap by vibrations.", "lab_check": {"result": "This kind missed most of the marks that were set before it was compared with measurements. Only its levels passed. The figures are HSE06's, mostly for Si, Ge and GaN, and no gate oxide or silicon nitride was checked.", "levels": "Passed in HSE06 and DD-r²SCAN, and missed in the other two. 55 of 57 were found, and missed by 0.13 eV on average (10% of the gap), and by up to 0.67. DD-r²SCAN's missed by 0.13, HISS's by 0.18 and r²SCAN's by 0.28. Differences within a host missed by 0.14 eV, which is 90% of their mean size, though those over 0.2 eV had the right sign in 93% of pairs. The only three in oxides (Ga₂O₃ and ZnO) were all about 0.4 eV too shallow (34 to 71% of their depth). HSE06's gaps of GaN and AlN are 8% too narrow, and the other hybrids' 5 to 16% too wide. Oxides' gaps may be further off.", "relaxation_energies": "Missed. 20 were too large by 0.17 eV on average (53% of the measured mean), as an offset and not a factor, and the other hybrids' were larger still. In GaN about 0.07 eV of that comes from how the measured ones are defined. Changes within a host were good to 28%, and those over 0.1 eV had the right sign in 96% of pairs. Ten phonon energies were 37% too low, largely as they leave out the ions beyond the cell.", "light": "Missed. All 16 energies were too low, by 0.45 eV on average (17%; DD-r²SCAN's missed by 12% and HISS's by 11%) and by up to 1.3 in ZnO, though changes over 0.2 eV within a host all had the right sign. Ten widths in GaN were within 11% on average, but their order was unreliable.", "cross_sections": "Missed badly. 30 of 44 got a value. The 16 that release under three times their relaxation energy were off by a median factor of 10, and by up to 10⁵. The other 14 were off by a median factor of about 6,000, and by up to 10¹⁰ or more, nearly all too low, as were all 7 at attractive centres.", "barriers": "Missed. The cross-sections' own had a value for only 11, which missed by 0.02 eV on average, or as much as their size. Of the 16 classical barriers on the curves, 8 were under 0.1 eV, and the rest were 0.12 to 2.3 eV. So a high barrier or a small cross-section here doesn't show that the real capture is slow."}, "known_error": "A random sample, of 69 levels of 25 defects, was repeated in HSE06 in a cell about twice as large, at one k-point. In gaps over 2 eV the levels moved by 0.3% of the gap on average, the relaxation energies by 1.5% of their mean and the barriers by 5% of theirs. In narrower gaps those were 1.3%, 7% and 27%, the last mostly in a few cases. Cross-sections typically moved under twofold, but at worst by over 10⁵ (in Ge). By the later, fuller set of those repeats, about one in nine distances between the minima, and one in seven Huang–Rhys factors, moved by 10% or more. Searching 26 crossings in all coordinates changed their barriers by about 20% of their mean, and lowered 5 by over 0.1 eV. In a small cell, VASP's HSE06 repeated 172 sums of the two relaxation energies to 0.3% of their mean in the wider gaps, and to 0.5% in the narrower. In one more it ended in another electronic state, and was 55% higher. A barrier that rests on an extended curve is rough. Searching 61 defects again, with three times the random moves, found a lower state at 7 of their 183 stable charges (4%).", "definitions": "Q is the mass-weighted distance along the straight line from the higher charge's minimum (x = 0) to the lower's (x = 1). A charge's relaxation energy is its energy at the other's structure above its own minimum. Its phonon energy is from the cell's curvature along Q about that minimum, and its Huang–Rhys factor counts the phonons in its relaxation. A barrier on the curves is the least classical energy at which the two states meet, with the carrier at its band's edge. Tunnelling or a crossing off the line can make a real activation energy far lower, and a repulsive centre's field adds to it. Marcus's is (released − λ)²/4λ, for the mean relaxation energy λ, where the two are within twofold. A capture is inverted if it releases more than the final charge's relaxation energy. Light's energies are vertical ones, between the level and that band's edge. They're given where they lie in the gap and both charges keep the carrier on the defect, and don't show that it glows. A width is at half height, for a Gaussian. It takes one vibration along the line for all those in the cell, and so is narrower than they would give wherever soft and stiff ones both take part. A cross-section is for direct capture by many phonons alone, into one final structure, and is the coefficient over √(3kT/m), with the density-of-states mass. It leaves out capture through excited or hydrogen-like states, other vibrations, Auger capture and light, so a real one can be far larger. The carrier is taken to be in its band, though many oxides trap holes by themselves. A host's atom between the sites, with an empty site beside it, has sometimes just swung aside by about 1 Å, with its bonds whole. A small v is a vacancy.", "notes_with_values_in_HSE06_unless_they_name_another_method": ["In this host HSE06 traps a hole with no defect, about 0.35 eV from its band's edge. So a defect binds one only by as much as its level is deeper than that.", "Some of these results are doubtful; see the notes after them."], "band_gap_eV": {"HSE06": 5.62, "DD-r²SCAN": 6.33, "HISS": 6.49, "r²SCAN": 4.47}, "level_above_valence_band_eV": {"HSE06": 1.48, "DD-r²SCAN": 1.67, "HISS": 2.04, "r²SCAN": 0.47}, "distance_between_the_minima_u½Å": {"HSE06": 4.46, "DD-r²SCAN": 4.37, "HISS": 4.66, "r²SCAN": 4.37}, "longest_move_of_an_atom_Å": {"HSE06": 0.34, "DD-r²SCAN": 0.33, "HISS": 0.32, "r²SCAN": 0.36}, "part_of_each_relaxation_energy_from_ions_beyond_the_cell_eV": 0.29, "states": [{"charge": -1, "net_spin_μB": 0, "structure_in_HSE06": "One Sr lies 0.32 Å from a 7-fold site of Hf, with 8 O at 2.34 to 2.88 Å. One La lies on a 7-fold site of Hf, with 8 O at 2.24 to 2.98 Å. Those two atoms are 3.74 Å apart. Of the host's other atoms, these have drawn together: O–O from 2.54 to 1.45 Å.", "relaxation_energy_eV": {"HSE06": 2.17, "DD-r²SCAN": 2.23, "HISS": 2.88, "r²SCAN": 1.04}, "phonon_energy_meV": {"HSE06": 50, "DD-r²SCAN": 51, "HISS": 52, "r²SCAN": 47}, "Huang_Rhys_factor": {"HSE06": 41.0, "DD-r²SCAN": 41.0, "HISS": 53.0, "r²SCAN": 19.0}}, {"charge": -2, "net_spin_μB": 1, "structure_in_HSE06": "One Sr lies on a 7-fold site of Hf, with 8 O at 2.31 to 2.97 Å. One La lies on a 7-fold site of Hf, with 8 O at 2.24 to 3.01 Å. Those two atoms are 3.68 Å apart.", "relaxation_is_a_rough_one_from_an_extended_curve_in": "HSE06, DD-r²SCAN, HISS and r²SCAN", "relaxation_energy_eV": {"HSE06": 4.13, "DD-r²SCAN": 4.18, "HISS": 4.56, "r²SCAN": 3.69}, "phonon_energy_meV": {"HSE06": 33, "DD-r²SCAN": 33, "HISS": 32, "r²SCAN": 29}, "Huang_Rhys_factor": {"HSE06": 120.0, "DD-r²SCAN": 120.0, "HISS": 140.0, "r²SCAN": 120.0}}], "electron_capture": {"reaction": "La_Hf–Sr_Hf(-1) + e⁻ → La_Hf–Sr_Hf(-2)", "centre": "repulsive", "energy_released_eV": {"HSE06": 4.14, "DD-r²SCAN": 4.66, "HISS": 4.46, "r²SCAN": 3.99}, "barrier_rests_on_an_extended_curve_in": "HSE06, DD-r²SCAN, HISS and r²SCAN", "barrier_on_the_curves_eV": {"HSE06": "0.0 to 0.1, by where the extension begins", "DD-r²SCAN": "0.0 to 0.3, by where the extension begins", "HISS": 0.0, "r²SCAN": "0.0 to 0.5, by where the extension begins"}, "Marcus's_barrier_eV": {"HSE06": 0.08, "DD-r²SCAN": 0.17, "HISS": 0.04}, "no_cross_section": "No usable electron–phonon coupling was obtained."}, "hole_capture": {"reaction": "La_Hf–Sr_Hf(-2) + h⁺ → La_Hf–Sr_Hf(-1)", "centre": "attractive", "energy_released_eV": {"HSE06": 1.48, "DD-r²SCAN": 1.67, "HISS": 2.04, "r²SCAN": 0.47}, "Marcus's_barrier_eV": {"HSE06": 0.22, "DD-r²SCAN": 0.18, "HISS": 0.19}, "no_cross_section": "No usable electron–phonon coupling was obtained."}, "agreement_between_methods": {"the_level_lies": {"in the gap's lower half": "HSE06, DD-r²SCAN, HISS and r²SCAN"}, "the_electron's_capture_is": {"inverted": "HSE06, DD-r²SCAN and r²SCAN", "not inverted": "HISS"}, "the_hole's_capture_is": {"not inverted": "HSE06, DD-r²SCAN, HISS and r²SCAN"}, "range_of_λ_among_the_hybrids_as_percent_of_its_mean": 17}, "atoms_in_HSE06": {"orbital_that_takes_the_carrier": "By Löwdin's projections at x = 0.5 and one k-point, which can make like atoms differ, it has 45% on O12 (mostly p) and 40% on O13 (mostly p), and 9% on the half of the atoms that is furthest from the defect.", "bonds_and_near_distances_that_change_most_Å_from_-1_to_-2": ["O12–O13 1.453 → 2.064", "Hf1–O14 2.778 → 3.182", "Zr1–O13 2.473 → 2.174", "O12–Sr1 2.482 → 2.308", "O12–Hf2 2.965 → 3.125", "Hf2–O13 2.362 → 2.248"], "columns": "atom | place at x = 0, in Å from the defect's middle | move to x = 1, in Å | moments at x = 0 and 1, in μB | Bader charges likewise", "nearest_atoms": ["Sr1 | -1.34 -1.31 -0.01 | 0.04 0.08 0.02 | 0.00 0.04 | 1.61 1.60", "La1 | 1.34 1.31 0.01 | 0.01 0.01 -0.01 | 0.00 0.00 | 2.19 2.18", "O1 | 0.51 3.20 -0.87 | 0.01 0.02 0.01 | 0.00 0.00 | -1.35 -1.36", "O2 | -0.01 0.15 1.44 | 0.02 0.04 0.03 | 0.00 0.01 | -1.35 -1.35", "O3 | -2.71 0.04 1.31 | 0.00 0.01 0.02 | 0.00 0.00 | -1.37 -1.37", "O4 | -0.14 0.21 -1.49 | 0.01 0.04 0.00 | 0.00 0.00 | -1.37 -1.37", "O5 | 0.63 -2.28 -0.99 | 0.06 0.06 0.06 | 0.00 0.00 | -1.37 -1.36", "O6 | 2.08 2.33 2.06 | -0.01 0.00 0.01 | 0.00 0.00 | -1.34 -1.35", "O7 | 3.32 2.38 -0.88 | 0.01 0.00 0.01 | 0.00 0.00 | -1.36 -1.36", "O8 | -0.53 -2.23 2.09 | -0.02 0.04 0.03 | 0.00 0.00 | -1.33 -1.33", "O9 | 2.81 -0.14 1.32 | 0.00 0.01 0.00 | 0.00 0.00 | -1.37 -1.37", "O10 | 2.66 -0.21 -1.38 | 0.01 0.01 0.00 | 0.00 0.00 | -1.39 -1.39", "O11 | -2.89 0.03 -1.40 | -0.01 0.01 0.01 | 0.00 0.00 | -1.37 -1.37", "O12 | -2.19 -3.49 -0.83 | 0.10 0.26 0.00 | 0.00 0.54 | -0.75 -1.02", "Hf1 | -4.07 -3.69 0.17 | 0.16 -0.10 -0.16 | 0.00 0.00 | 2.75 2.76", "O13 | -2.65 -4.82 -1.21 | -0.08 -0.32 -0.08 | 0.00 0.35 | -0.78 -1.17", "Hf2 | -1.10 -6.12 0.01 | -0.04 0.02 -0.04 | 0.00 0.00 | 2.77 2.77", "O14 | -5.79 -2.14 1.69 | -0.09 0.09 0.10 | 0.00 0.00 | -1.40 -1.38", "Zr1 | -4.19 -6.17 -2.60 | 0.04 0.03 0.00 | 0.00 0.02 | 2.71 2.72"]}, "curves_in_HSE06": {"columns": "x | Q in u½Å | the cell's energy in eV above its own minimum, of La_Hf–Sr_Hf(-1) | of La_Hf–Sr_Hf(-2). Brackets mark a point that the curve leaves out, as one charge's electrons are changing their state there or before it, and a dash one that wasn't obtained.", "points": ["-0.51 | -2.28 | 2.661 | –", "-0.40 | -1.79 | 1.448 | –", "-0.28 | -1.27 | 0.632 | –", "-0.19 | -0.83 | 0.243 | (4.549)", "0.00 | 0.00 | 0.000 | (3.889)", "0.25 | 1.11 | 0.287 | 2.022", "0.50 | 2.23 | 0.898 | 0.789", "0.75 | 3.34 | 1.506 | 0.174", "1.00 | 4.46 | 1.881 | 0.000", "1.22 | 5.43 | (2.059) | 0.109", "1.52 | 6.78 | (2.274) | 0.551", "1.87 | 8.34 | – | 1.298", "2.41 | 10.73 | – | 3.317"]}, "host_crystal": {"primitive_cell_Å": ["0.0000 5.0511 0.0000", "-0.0077 0.0000 5.0781", "5.2654 0.0000 -0.0080"], "supercell_matrix": [[-2, 1, -1], [1, -2, -1], [-1, -2, 1]], "nearest_image_Å": 12.5, "means_over_directions_in_r²SCAN": {"optical_permittivity": 4.88, "static_permittivity": 23.6, "mean_longitudinal_optical_phonon_meV": 83}, "masses_of_one_band_and_valley_in_HSE06": {"electron": {"density_of_states": 1.8, "harmonic_mean": 1.8}, "hole": {"density_of_states": 2.5, "harmonic_mean": 1.7}}}, "notes_on_the_results": {"notes_with_values_in_HSE06_unless_they_name_another_method": ["This La_Hf–Sr_Hf(-1) lies 0.11 eV above the lowest that was found at that charge, and so is metastable. The level between the two charges' lowest states is at 1.59 eV from the valence band's edge.", "At the other charge's structure La_Hf–Sr_Hf(-1) has a lower electronic state than the one whose values are given: by 0.64 eV in HSE06 (net spin 0 μB), 0.77 eV in DD-r²SCAN (net spin 0 μB), 0.94 eV in HISS (net spin 2 μB) and 0.39 eV in r²SCAN (net spin 2 μB).", "La_Hf–Sr_Hf(-2) is never the lowest charge (a negative U), by at least 0.22 eV: -1 and -3 are equal at 1.36 eV from the valence band's edge.", "In the search for starts this pair at -2 lay above its separated parts at every Fermi level, so there it isn't bound, and would last only while they can't move."]}, "run_times": ["HSE06 relaxation and search for lower electronic states in our DFT code, 4 runs (144 atoms): 33 to 43 s each on one H100.", "HSE06 in our DFT code: both charges' relaxations, the points of both curves, and the searches for lower electronic states (144 atoms): 239 s on one H100.", "HSE06 relaxation of the perfect supercell, and band edges in the primitive cell, in our DFT code (144 atoms): 24 s on one H200.", "DD-r²SCAN in our DFT code: both charges' relaxations, the points of both curves, and the searches for lower electronic states (144 atoms): 305 s on one H100.", "DD-r²SCAN relaxation of the perfect supercell, and band edges in the primitive cell, in our DFT code (144 atoms): 24 s on one H200.", "HISS in our DFT code: both charges' relaxations, the points of both curves, and the searches for lower electronic states (144 atoms): 441 s on one H100.", "HISS relaxation of the perfect supercell, and band edges in the primitive cell, in our DFT code (144 atoms): 34 s on one H200.", "r²SCAN in our DFT code: both charges' relaxations, the points of both curves, and the searches for lower electronic states (144 atoms): 1,201 s on 32 vCPUs (AMD EPYC 9755).", "r²SCAN relaxation of the perfect supercell, and band edges in the primitive cell, in our DFT code (144 atoms): 17 s on 32 vCPUs (AMD EPYC)."]}